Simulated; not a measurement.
{"formula": "KSrRhO3", "space_group": "C2/m", "property": "magnetic ordering temperature, exchange couplings and magnons", "method": {"name": "r²SCAN linear response, with a classical Monte Carlo", "program": "The DFT code and UppASD 6.0.2"}, "notes": ["These values belong to the calculated collinear order, which may well not be the real one, and another order would have others.", "The spins are turned slightly, with all the electrons free to relax, and the energy is mapped on E = −Σ J e·e over pairs of unit vectors, so a positive J favours parallel spins.", "The Curie–Weiss temperature is much rougher than an ordering temperature, and can have the wrong sign where couplings compete.", "A coupling's neighbours are the number of such pairs that an atom of its first site has, on average.", "An element's sites are numbered as they come in the structure.", "The remaining notes are on the crystal's structure and ground state.", "Without a U, r²SCAN can turn an insulating oxide or halide with moments into a metal.", "r²SCAN can give a metal moments that are too large, or that the real one lacks, and can choose the wrong order."], "caution": "Some of these results are doubtful; see the notes after them.", "values": {"neel_temperature_K": 101, "mean_field_temperature_K": 358, "curie_weiss_temperature_K": 250, "model_keeps_the_order": true, "magnon_bandwidth_meV": null, "mean_spins_with_what_they_induce_μB": {"Rh": 1.98}, "chief_couplings": [{"pair": "Rh–Rh", "distance_Å": 3.51, "neighbours": 1, "spins": "opposed", "J_meV": -13.2}, {"pair": "Rh–Rh", "distance_Å": 3.94, "neighbours": 2, "spins": "parallel", "J_meV": 40.8}, {"pair": "Rh–Rh", "distance_Å": 4.07, "neighbours": 1, "spins": "opposed", "J_meV": -2.0}, {"pair": "Rh–Rh", "distance_Å": 6.84, "neighbours": 2, "spins": "opposed", "J_meV": 0.7}]}, "structure": {"cell": {"a": 13.381, "b": 3.941, "c": 7.575, "beta": 105.94}, "sites": [["K", "4i", 0.1452, 0, 0.0675], ["Sr", "4i", 0.1518, 0, 0.5792], ["Rh", "4i", 0.496, 0, 0.7298], ["O", "4i", 0.0041, 0, 0.2781], ["O", "4i", 0.3451, 0, 0.6439], ["O", "4i", 0.3552, 0, 0.206]], "relaxed_in": "r²SCAN", "starting_structure": "a calculated one from the Alexandria database"}, "ground_state": {"method": "r²SCAN", "program": "dft", "energy_above_hull_meV_per_atom": 49, "magnetic_order": "antiferromagnetic"}, "notes_on_the_results": {"notes": ["An oxide or a halide without a gap is often a false metal, whose couplings can be far from the real crystal's.", "In this calculation it is a metal. The moments on O1 (0.24 μB), O2 (0.22 μB) and O3 (0.27 μB) count as induced, and not as spins. Induced moments are by Hirshfeld's partitioning.", "All of one atom's couplings add up to: Rh +91.2 meV. In such a sum each counts as positive where it favours this order. The model fades them out between 12 and 24 Å, and each sum is of the faded ones, though the chief couplings are given whole. In the model, parallel spins lie 13 meV per spin above this order, with the structure held.", "Cooled in UppASD, the model ends in another collinear order, 0.64 meV per spin below this order. That gain is only 1.4% of the cooled state's energy. In that state the Rh–Rh pairs at 6.84 Å that are opposed in this order have a mean cosine of +1.00, and the Rh–Rh pairs at 6.97 Å that are parallel in this order have a mean cosine of −1.00. It differs only in how its layers are stacked, so it counts as the same. But the DFT code, with all the couplings that its k-mesh gives and none faded out, warned that the order is unstable. So it is doubtful that the order holds, though the model keeps it.", "In one direction its order has next to no stiffness, since its layers or chains are hardly coupled or since couplings cancel, and a lone layer or chain of such spins never quite orders. So the Monte Carlo's figure is only an estimate: the temperature at which the order spreads across the finite sample that was simulated, or across one of its layers. Whether and where the real crystal orders would depend on its anisotropy and on quantum fluctuations, which are left out.", "Since this order isn't stable in the model, it has no magnons.", "The response is on a k-mesh of 588 points, with a smearing of 0.1 eV.", "A metal's distant couplings converge slowly. In our test on 142 metals of up to 16 atoms, by the force theorem, a k-mesh 1.5 times as fine, with the couplings faded out by 36 Å, changed the mean-field temperature by a median 1%. It changed those stiffnesses and magnon speeds that we would give as values by a median 3%, and one in ten by over 14%, and it reversed the order's stability against small turns in 9 of the metals.", "The remaining notes are on the crystal's structure and ground state.", "The ground state leaves out spin–orbit coupling, which is strong on Rh, and can change or remove the moments, and with them the order and any gap."]}, "run_times": {"this_property": ["r²SCAN single point (12 atoms, 80 k-points, spin-polarised, light settings): 37 s on 4 vCPUs (Intel Xeon).", "r²SCAN single point with exchange couplings (12 atoms, 588 k-points, spin-polarised): 5.0 min on 16 vCPUs (Intel Xeon).", "UppASD, classical Heisenberg Monte Carlo temperature scan with the model's ground state (2 spins and 616 couplings per cell, supercells of some thousands of spins): 6.0 min on 2 vCPUs (AMD EPYC).", "Together these used 95 vCPU-minutes."]}}